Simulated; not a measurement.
{"formula": "Ag3PS4", "space_group": "P-43n", "property": "dielectric response", "method": {"name": "r²SCAN perturbation theory, at 0 K", "program": "dft"}, "notes": ["In our tests on crystals that have gaps under 1.5 eV and no Pb or Bi, the electronic permittivity was up to 40% off.", "The indices and the reflectance, at normal incidence, hold well below the gap and above the vibrations, and the polarisability is by Clausius and Mossotti's relation.", "Tensors have x along a and y in the plane of a and b, and a Born tensor is that of the atom at its site's listed position, with a row for each direction of the field.", "The listed frequencies are harmonic, at Γ and transverse, with each degenerate set given once, and a negative one is imaginary. Stability away from Γ wasn't calculated.", "The static permittivity is for a cell that keeps its shape, so it leaves out any part from a piezoelectric strain.", "The remaining notes are on the crystal's structure and ground state.", "r²SCAN puts Cu's and Ag's filled d levels too high, so such a compound's gap is typically 0.6 to 1.1 eV too narrow, and can close."], "caution": "Some of these results are doubtful; see the notes after them.", "structure": {"cell": {"a": 6.926}, "sites": [["Ag", "6c", 0.25, 0.5, 0], ["P", "2a", 0, 0, 0], ["S", "8e", 0.1718, 0.1718, 0.1718]], "relaxed_in": "r²SCAN", "starting_structure": "a calculated one from the Open Quantum Materials Database"}, "values": {"static_permittivity": 13.3, "electronic_permittivity": 6.69, "ionic_permittivity": 6.62, "refractive_index": 2.59, "principal_refractive_indices": [2.587, 2.587, 2.587], "birefringence": 0.0, "reflectance_below_the_gap": 0.196, "electronic_polarisability_Å3_per_formula_unit": 26.0, "static_permittivity_tensor": [[13.3, 0, 0], [0, 13.3, 0], [0, 0, 13.3]], "electronic_permittivity_tensor": [[6.69, 0, 0], [0, 6.69, 0], [0, 0, 6.69]], "born_charges_e": [{"site": "Ag", "mean": 1.22, "tensor": [[0.8, 0, 0], [0, 1.43, 0.07], [0, -0.07, 1.43]]}, {"site": "P", "mean": 3.11}, {"site": "S", "mean": -1.69, "tensor": [[-1.69, -0.69, -0.41], [-0.41, -1.69, -0.69], [-0.69, -0.41, -1.69]]}], "infrared_active_frequencies_cm-1": [35, 69, 98, 147, 276, 496], "permittivity_that_each_adds": [2.46, 0.28, 2.53, 0.41, 0.21, 0.74], "other_optical_frequencies_cm-1": [-9, 27, 42, 67, 181, 190, 215, 240, 267, 399, 406, 526], "highest_polar_longitudinal_frequency_cm-1": 524}, "ground_state": {"method": "r²SCAN", "program": "dft", "energy_above_hull_meV_per_atom": 27, "magnetic_order": "none"}, "notes_on_the_results": {"notes": ["The k-mesh may be coarse for the vibrations. It wasn't refined further, since a small error in their forces would change the static permittivity by under 4%.", "The least direct gap is only 1.21 eV in r²SCAN, whose gaps are usually too narrow, so the electronic permittivity and the figures that follow from it may be too large. In our tests r²SCAN's ε∞ was 7% above measurement in GaAs, but 29% in Cu₂O, whose band edge has d states.", "Of the 6.62 that the ions add to the mean permittivity, 2.53 comes from the vibration at 98 cm⁻¹ (kinetic energy 58% S and 33% Ag), 2.46 from that at 35 cm⁻¹ (91% Ag) and 0.74 from that at 496 cm⁻¹ (60% P and 40% S).", "The lowest optical vibration's kinetic energy is 100% Ag, and the highest one's 62% P and 38% S.", "The lowest frequency is too near zero to tell whether the crystal would distort, since for such a vibration a real one under 20 cm⁻¹ can't be told from an imaginary one.", "The remaining notes are on the crystal's structure and ground state.", "The crystal lies 27 meV per atom above another structure of this formula, a measured one (COD 1510028) in space group Pmn2_1."], "on_the_method": {"known_error": "In our tests against measurements, in r²SCAN, electronic permittivities over 5, in transition metals' compounds, were typically 16% too high (12 crystals), and static ones under 20 in those compounds were 13% off (10, mostly measured at room temperature)."}}, "run_times": {"this_property": ["r²SCAN DFPT Γ-point phonons, permittivity and Born charges with their ground state (16 atoms, 5×5×5 k-mesh, further k-points of its own for the field's response): 79 s on 16 vCPUs (AMD EPYC)."]}}